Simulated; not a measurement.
{"film": "amorphous In–Si oxide (In:Si = 14:1)", "defect": "one added H", "series": "Added H atoms in amorphous In–Si oxide (In:Si = 14:1), from site to site", "method": "Plane-wave PAW DFT in our DFT code, at the one k-point (¼, ¼, ¼) and at the film's own fixed lattice. r²SCAN found the structures, with the middle of a smooth cutoff at 330 eV in the searches and then at 540 eV. HSE06, DD-PBE0 and HISS are single points at those structures, at 510 eV. DD-PBE0 has 1/ε∞ = 0.252 of exact exchange, by the film's calculated ε∞, and HISS is a double range-separated hybrid. An even number of electrons was relaxed without spin, and then tested for a lower magnetic state in r²SCAN, but in the hybrids only at saddles with a narrow gap. \"HSE06, relaxed\" is no single point, but has each structure converged again in HSE06. At each charge DFT relaxed starting structures about the site, and for a full shell that stayed there a learned potential proposed more. The lowest form at the site was taken, which needn't be the lowest in the cell. Where hops were searched, it then settled, step by step, into any lower minimum that it reaches with its electrons kept, either over less than 0.2 eV or, if that minimum is no hop away, by a way no higher than its lowest hop. Values are for the settled form unless they say otherwise. H was searched throughout one sphere, of radius 3.5 Å about an O, so its forms lie at different places. At +1 it's a hydroxyl. At −1 it was searched as H⁻ on metal, and separately as a hydroxyl beside two electrons that metals trap within 4.2 Å of the H, and a level takes the lower of those in each method unless it says otherwise. That second search mostly began by drawing two metals together as the O between them made way, or by making room for a lone pair on any Sn, Sb or Ge. It had no learned potential, hops or settling, so how fast its form arises is unknown, and charge 0 wasn't started from it. A formation energy has the Fermi level at the conduction edge, counts O from ½O₂ and H from ½H₂ at rest, and has Kumagai and Oba's correction for a charge's images. A level (q/q′) is the Fermi level at which those charges tie. Levels are counted from the same method's conduction edge in the perfect cell, with its atoms at rest, so a negative one is in the gap and a positive one in the band. That edge is at Γ, from a 2×2×2 mesh. Electrons that spread over more than a quarter of the atoms are the band's, and give no value. Atoms' shares and charges, lengths and harmonic wavenumbers are r²SCAN's. A free energy adds the ideal gas and three modes for each atom that comes or goes, and no other change in the film's vibrations or edges. To see whether the glass itself had relaxed, each full shell's form was undone, with any missing O put back in the best of up to 25 holes. A form one hop away wasn't, and may include such a gain. It's the end of one of the lowest few hops, and others may end lower. A metal counts as bonded to O and to H within 2.65 and 2.45 Å for In and 2.15 and 1.95 Å for Si. A bond to O is broken or made if it passes that by 0.15 Å on both sides. Coordinates are in Å from the O, the vacant site, the H or the middle of two H.", "film's_making": "The film is modelled by 6 cubic and periodic cells of 152 atoms, with no surface and no hydrogen of their own. They're fully oxidised (In at +3, Si at +4), so no cation dopes them, and they have no carriers. A learned potential cooled each from a melt, at 30 K/ps from 1,900 to 700 K, at no pressure. Its cations began mixed at random, and cells so small can't show whether they would separate. 1 more of this film's cells was dropped for beginning to crystallise. r²SCAN relaxed the cells to zero pressure, though a cube keeps a shear stress, mostly of 1 to 2 GPa, and aged them: it put a vacancy (neutral, and +2) or a proton at each O, or a hydride beside each metal atom, relaxed, undid that and relaxed again, and kept forms that were over 0.04 eV lower with no O–O or metal–metal bond. A wider search can still find lower ones. A sputtered or ALD film isn't made so, and its structure may differ.", "known_errors": "A random sample of defects was repeated, across some tens of amorphous oxides of In or Sn with various other cations. At the same structures, 34 r²SCAN levels differed in VASP by 0.03 eV, and 70 formation energies by 0.05 (root mean squares; 2 and 4% of the gap). From each method's conduction edge, 136 levels lay on average 0.53 eV higher in r²SCAN than in the RPA with G₀W₀'s edge, and 0.38 higher in HSE06 (20 and 14% of G₀W₀'s gap). DD-PBE0's and HISS's differed from the RPA's by 2 and 4% of it (root mean squares), though their gaps are 19 and 23% wider. None of those was a one-electron level, or that of a hydroxyl's own search. At 16 sites in ten oxides with other cations than In, Ga and Zn, about 50% more starts were added to r²SCAN's search for a hydroxyl at −1. Fourteen kept their energy within 0.05 eV. One came out 0.09 eV higher, and one 0.74 lower, which lowers its level by about a third of r²SCAN's gap. The following tests are of the same methods in amorphous In–Ga–Zn oxides. At 34 sites r²SCAN's search was repeated with twice the effort and another seed. Of their 60 forms, 49 kept their energy within 0.05 eV. Seven came out lower, by up to 0.4 eV (about 30% of r²SCAN's gap), and four higher, by up to 0.75. Forms in five compositions were relaxed again in cells eight times as large, in r²SCAN at the lower cutoff and with no new search. Some bare vacancies then gave their electrons to the band, and fell by 0.4 to 1.5 eV (30% of r²SCAN's gap or more), so the small cell can hold forms that a film wouldn't. They were all three neutral ones whose filled level lay within 0.3 eV of the conduction edge, three of 13 from there to 0.7, and seven of nine at +1 within 0.6, but none of 13 deeper forms. With electrons kept at the defect, 39 levels moved by 0.05 eV (root mean square; 4% of that gap), and 81 formation energies by 0.06, but 20 others, in which more than five atoms move over 0.5 Å, by 0.18 (15%). Those tests were made before the hydroxyl was searched at −1. With about twice the starts its energy stayed within 0.05 eV at 17 of 24 sites, fell at six, by up to 0.3 eV (about 25% of r²SCAN's gap), and rose at one, by 0.4. A site then also starts from the whole cell's other minima, which lowered about one in eight, by a median of 0.3 eV and up to 1.2. Others may be missed by as much. In cells eight times as large, 20 forms with two electrons trapped beside one H were relaxed again too. Five of the nine whose filled level lay over r²SCAN's conduction edge or within 0.3 eV of it gave them to the band, but none of 11 deeper ones. With their electrons kept, their levels moved by 0.05 eV (root mean square; 3% of r²SCAN's gap). With the hydroxyl, 13 r²SCAN levels differed in VASP by 0.02 eV (2% of the gap), and 11 lay on average 0.57 eV over the RPA's, HSE06's 0.36 over, DD-PBE0's 0.04 under and HISS's 0.06 over (19, 12, 1 and 2% of G₀W₀'s gap). The correction for images puts its whole charge at the H, which by a model of two point charges lowers its level by about 0.02 eV.", "lab_check": "Nothing that this method gives for defects in this film has been checked against measurements. Against six measured amorphous oxides with Sn or Mg, HSE06's gaps were on average 31% too narrow, and HISS's and DD-PBE0's 12 and 15% off (root mean squares). What follows is of the same method in oxides of In, Ga and Zn alone. We found no measured thermodynamic level or formation energy of this defect in an amorphous film, so those and their trends with composition are unchecked. r²SCAN and HSE06 make H a shallow donor in crystalline ZnO, In₂O₃ and β-Ga₂O₃, as H or muonium is observed to be, while DD-PBE0 and HISS put its (+1/−1) level 0.3 eV under β-Ga₂O₃'s conduction edge. In dense amorphous InGaZnO₄ each method makes the lowest H⁺ stabler than the lowest H⁻ up to the conduction edge, in all eight cells, and in HSE06 no neutral atom was stable at any of 58 sites, as measured carriers and muons imply. A hydroxyl beside two trapped electrons, which was searched after that check, is stabler than the cell's lowest H⁺ at the edge in one of them in DD-PBE0 and HISS, and in none in r²SCAN or HSE06. With no bar set, H⁻'s filled level there (at the 50 or so sites where it stood out from the valence band) was on average 27% shallower in HSE06 than a measured state that grows with H but may be OH's, and 3 to 6% deeper in HISS and DD-PBE0. Five of hydrogen's harmonic wavenumbers in crystalline ZnO and In₂O₃ were 5.3% from measured ones in r²SCAN (root mean square, with the stretches' anharmonicity taken out), which just misses our bar of 5%. HSE06's gap of amorphous InGaZnO₄ is 21% under measured ones, and DD-PBE0's and HISS's are 8 to 9% over.", "cell": {"atoms": "In56 Si4 O92", "side_Å": 12.6, "film's_density_g/cm³": 6.66}, "site": "cell 2, site 62, an O that was chosen at random, apart from its cell's others", "cell's_gap_eV": {"r²SCAN": 1.2, "HSE06": 2.15, "DD-PBE0": 2.86, "HISS": 3.07, "HSE06, relaxed": 2.23}, "calculated_static_permittivity_in_the_correction": 15.2, "charges": [{"charge": "+1", "starting_structures": "57, of which 12 went to another place or bonding", "hydrogen_is": "a hydroxyl", "hydrogen": [{"nearest_O_Å": 0.983, "next_O_Å": 1.83, "between_those_O_Å": 2.76, "nearest_O's_metals": "In at 2.17 Å (5 O), In at 2.20 Å (6 O), In at 2.38 Å (7 O)", "Bader_charge_e": 0.61}], "from_the_chosen_site_Å": 4.26, "film's_change": {"furthest_move": "O by 0.46 Å", "bonds_broken": "1 In–O", "bonds_made": "2 In–O"}, "atoms_within_3.5_Å_xyz": "H 0.00 0.00 0.00; O -0.71 -0.25 0.64; O 1.66 -0.03 -0.76; Si 1.34 -1.54 -1.23; O -0.18 -1.56 -1.84; In -0.04 1.14 2.21; O -0.80 1.91 -1.55; O 1.20 2.16 0.86; In -2.69 0.58 0.32; O 1.12 -2.58 0.02; In -1.12 -2.57 0.30; O 1.89 -0.28 2.15; In -1.22 0.21 -2.84; In 1.16 2.63 -1.19; In 3.01 0.88 0.68; O -1.92 2.05 1.80; O -3.06 -1.59 0.36", "H's_wavenumbers_cm⁻¹": [3368, 1114, 823], "formation_energy_eV": {"r²SCAN": -1.39, "HSE06": -1.27, "DD-PBE0": -0.96, "HISS": -0.93, "HSE06, relaxed": -1.25}, "of_which_the_images'_correction_in_r²SCAN_eV": 0.12, "to_add_for_a_free_energy_eV": {"for its H, against 0.05 bar of H₂": {"100 °C": 0.45}}}, {"charge": "0", "searched_without": "any start from the hydroxyl beside trapped electrons, which with one electron may be a form too, and the lowest", "starting_structures": "2, of which 1 trapped their charge elsewhere in the film and 1 gave electrons to the conduction band", "no_form": "r²SCAN found none here, and the hybrids weren't tried."}, {"charge": "−1", "searched_as": "H⁻ on metal", "starting_structures": "45, of which 6 went to another place or bonding and 16 gave electrons to the conduction band", "hydrogen_is": "H on metal", "hydrogen": [{"nearest_O_Å": 2.481, "its_metals": "In at 1.92 Å (5 O), In at 2.24 Å (4 O)", "Bader_charge_e": -0.48}], "from_the_chosen_site_Å": 3.88, "film's_change": {"furthest_move": "O by 0.35 Å"}, "atoms_within_3.5_Å_xyz": "H 0.00 0.00 0.00; In -1.27 0.70 1.25; In 1.64 1.42 0.56; O -1.09 2.21 -0.30; O 2.49 -0.52 0.43; O 0.80 -0.54 -2.51; O 0.58 1.32 2.29; In -0.21 1.72 -2.17; O -1.49 -1.46 1.90; In 1.98 -1.62 -1.24; O -0.18 -2.70 -1.06; O 1.77 2.07 -1.39; In -1.17 -1.43 -2.55; O -3.23 0.17 0.34; O -1.86 0.51 -2.75; In -0.54 -3.26 0.95", "H's_wavenumbers_cm⁻¹": [1257, 760, 676], "highest_filled_Kohn–Sham_level_with_over_8%_on_H,_where_near_or_over_the_valence_edge_eV": {"r²SCAN": -0.66, "HSE06": -1.37, "DD-PBE0": -2.06, "HISS": -2.1, "HSE06, relaxed": -1.46}, "formation_energy_eV": {"r²SCAN": 1.7, "HSE06": 1.58, "DD-PBE0": 1.26, "HISS": 1.17, "HSE06, relaxed": 1.53}, "of_which_the_images'_correction_in_r²SCAN_eV": 0.1, "to_add_for_a_free_energy_eV": {"for its H, against 0.05 bar of H₂": {"100 °C": 0.28, "250 °C": 0.4}}}, {"charge": "−1", "searched_as": "a hydroxyl beside two trapped electrons", "starting_structures": "91, of which 56 gave electrons to the conduction band, 8 trapped their charge elsewhere in the film and 6 went to another place or bonding", "hydrogen_is": "a hydroxyl", "hydrogen": [{"nearest_O_Å": 0.983, "next_O_Å": 1.86, "between_those_O_Å": 2.84, "nearest_O's_metals": "In at 2.35 Å (5 O), In at 2.41 Å (6 O), In at 2.41 Å (5 O)", "Bader_charge_e": 0.58}], "trapped_electrons": {"of_the_highest_filled_level": "In with 5 O has 21% (and gains 0.70 e), In with 5 O has 9% (and gains 0.26 e)", "closest_of_those_metals": "In–In at 2.99 Å, against 3.38 in the perfect film"}, "from_the_chosen_site_Å": 2.79, "film's_change": {"furthest_move": "O by 1.85 Å", "move_over_0.5_Å": "2 O", "bonds_broken": "3 In–O", "bonds_made": "2 In–O"}, "atoms_within_3.5_Å_xyz": "H 0.00 0.00 0.00; O -0.95 -0.24 -0.12; O 1.76 0.57 0.19; In 2.03 -0.37 -1.61; In -1.71 1.60 1.23; In -0.82 -2.50 0.52; O 0.48 0.41 -2.68; O 1.27 -2.32 0.93; In -1.44 -0.48 -2.47; In 1.19 2.69 0.36; O 0.19 2.14 2.05; In 2.51 -0.65 1.74; O -1.18 3.01 -0.39; O -2.40 -0.22 2.32", "H's_wavenumbers_cm⁻¹": [3362, 1002, 868], "trapped_electrons'_Kohn–Sham_level_eV": {"r²SCAN": 0.02, "HSE06": -0.42, "DD-PBE0": -1.07, "HISS": -0.87, "HSE06, relaxed": -0.58}, "formation_energy_eV": {"r²SCAN": 1.07, "HSE06": 1.01, "DD-PBE0": 0.71, "HISS": 0.89, "HSE06, relaxed": 0.94}, "of_which_the_images'_correction_in_r²SCAN_eV": 0.07, "to_add_for_a_free_energy_eV": {"for its H, against 0.05 bar of H₂": {"100 °C": 0.44}}, "relaxed_at_+1,_in_r²SCAN_at_the_lower_cutoff": {"over_the_form_given_at_+1_eV": 0.83, "film's_furthest_atom_from_its_first_place_Å": 0.64}}], "level_(+1/−1)_from_the_conduction_edge_eV": {"r²SCAN": 1.23, "HSE06": 1.14, "DD-PBE0": 0.83, "HISS": 0.91, "HSE06, relaxed": 1.09}, "that_level_with_each_form_at_−1_eV": {"searched as H⁻ on metal": {"r²SCAN": 1.54, "HSE06": 1.42, "DD-PBE0": 1.11, "HISS": 1.05, "HSE06, relaxed": 1.39}, "searched as a hydroxyl beside two trapped electrons": {"r²SCAN": 1.23, "HSE06": 1.14, "DD-PBE0": 0.83, "HISS": 0.91, "HSE06, relaxed": 1.09}}, "stable_charge_at_the_conduction_edge,_before_any_hop": {"r²SCAN": "+1", "HSE06": "+1", "DD-PBE0": "+1", "HISS": "+1", "HSE06, relaxed": "+1"}, "those_methods_agree_on_it": true, "notes": ["At charge +1, it settled outside the places or the bonding that were searched, and the values are for where it went.", "In the first form at −1, it settled outside the places or the bonding that were searched, and the values are for where it went.", "In the second form at −1, in r²SCAN, the highest filled level lies over the conduction edge or within 0.3 eV of it, so in a larger cell the band may take its electrons."], "note_on_the_runs": "A run of rough relaxations has up to four, with the time of all and the steps of the longest.", "run_times": ["rough r²SCAN relaxations of a search, in our DFT code, 60 runs (152 to 153 atoms): 66 to 2,144 s each on 4 vCPUs (AMD EPYC, Intel Xeon).", "relaxations with a learned potential, and not DFT, 2 runs (153 atoms): 6 to 7 s each on one shared H100.", "r²SCAN relaxation and single point, in our DFT code, 4 runs (152 to 153 atoms): 127 to 345 s each on 8 vCPUs (AMD EPYC, Intel Xeon).", "single points in HSE06, DD-PBE0, HISS, with the search for lower states, in our DFT code, 4 runs (152 to 153 atoms): 515 to 772 s each on 16 vCPUs (AMD EPYC).", "HSE06 relaxation and single point, in our DFT code, 4 runs (152 to 153 atoms): 553 to 1,145 s each on 16 vCPUs (AMD EPYC, Intel Xeon).", "r²SCAN force constants by finite differences, in our DFT code, 3 runs (153 atoms): 143 to 374 s each on 8 vCPUs (AMD EPYC, Intel Xeon).", "the molecule H₂ in each method, in our DFT code (2 atoms): 55 s on one H200.", "single points in r²SCAN, HSE06, DD-PBE0, HISS, with the search for lower states, in our DFT code (152 atoms): 1,918 s on 32 vCPUs (AMD EPYC).", "single points in HSE06, with the search for lower states, in our DFT code (152 atoms): 38 s on one H100."]}